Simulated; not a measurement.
{"formula": "LiMnF4·H2O", "space_group": "Pnma", "property": "electronic permittivity and Born charges", "method": {"name": "HSE06 perturbation theory, with the ions held, on the structure from r²SCAN+U (U = 1.7 eV on Mn), in its magnetic order", "program": "dft", "known_error": "In our tests of HSE06 on 15 magnetic insulators, beside four in which it gave no value or didn't finish, the electronic permittivity was typically 6% from the measured one, and no crystal's mean error was much over 10%, except in two compounds of Eu, whose values were 20 and 51% too high, but no tested crystal was molecular or hydrogen-bonded."}, "notes": ["The indices and the reflectance, at normal incidence, hold well below the gap and above the vibrations, and the polarisability is by Clausius and Mossotti's relation. A single permittivity is a mean over directions, and the single index and the reflectance follow from the mean electronic permittivity. The principal indices are listed lowest first, and the birefringence is their spread.", "Tensors have x along a and y in the plane of a and b, and a Born tensor is that of the atom at its site's listed position, with a row for each direction of the field. An element's sites are numbered in the structure's order.", "The structure's stability wasn't tested in HSE06.", "The remaining notes are on the crystal's structure and ground state.", "In our tests on five chlorides and bromides, the gap in r²SCAN with a U was up to 1.5 eV too narrow. We have tested no fluoride, whose gap may be several eV too narrow.", "r²SCAN+U can choose the wrong magnetic order, or give one to a crystal that really has none."], "caution": "The crystal's structure or ground state is in some doubt; see the notes after the results.", "structure": {"cell": {"a": 5.321, "b": 12.256, "c": 5.422}, "sites": [["Li", "4c", 0.2084, 0.25, 0.2694], ["Mn", "4a", 0, 0, 0], ["O", "4c", 0.4503, 0.25, 0.9565], ["H", "8d", 0.1029, 0.6864, 0.3642], ["F", "8d", 0.0364, 0.6407, 0.8885], ["F", "8d", 0.2198, 0.544, 0.3163]], "relaxed_in": "r²SCAN+U (U = 1.7 eV on Mn)", "starting_structure": "a calculated one from the Materials Project"}, "values": {"electronic_permittivity": 2.3, "refractive_index": 1.52, "principal_refractive_indices": [1.499, 1.512, 1.535], "birefringence": 0.036, "reflectance_below_the_gap": 0.042, "electronic_polarisability_Å3_per_formula_unit": 6.37, "electronic_permittivity_tensor": [[2.29, 0, 0], [0, 2.36, 0], [0, 0, 2.25]], "born_charges_e": [{"site": "Li", "mean": 1.19, "tensor": [[1.12, 0, -0.02], [0, 1.34, 0], [0.1, 0, 1.1]]}, {"site": "Mn", "mean": 3.16, "tensor": [[3.25, 0.02, -0.03], [0.1, 3.11, 0.11], [-0.3, -0.11, 3.12]]}, {"site": "O", "mean": -0.93, "tensor": [[-0.87, 0, 0.01], [0, -1.12, 0], [0.07, 0, -0.8]]}, {"site": "H", "mean": 0.51, "tensor": [[0.43, -0.15, 0.02], [-0.11, 0.74, 0.08], [0.03, 0.06, 0.35]]}, {"site": "F1", "mean": -1.06, "tensor": [[-0.74, -0.13, -0.01], [-0.11, -1.63, 0.36], [0.01, 0.34, -0.82]]}, {"site": "F2", "mean": -1.15, "tensor": [[-1.44, 0.21, -0.64], [0.21, -0.78, 0.05], [-0.66, 0.07, -1.24]]}]}, "ground_state": {"method": "r²SCAN+U", "program": "dft", "energy_above_hull_meV_per_atom": 0, "magnetic_order": "ferromagnetic", "kind_of_order_is_decided_in_this_method": false}, "notes_on_the_results": {"notes": ["The remaining notes are on the crystal's structure and ground state.", "The magnetic order is undecided, since the lowest states are too close to rank with confidence.", "The gap depends on the order: in r²SCAN+U and on the same k-points, another state, with opposed spins and no net moment, has a gap that is 0.06 eV wider."]}, "run_times": {"this_property": ["HSE06 single point (36 atoms, 18 k-points, spin-polarised): 5.8 min on 16 vCPUs (Intel Xeon).", "HSE06 DFPT permittivity and Born charges with their ground state (36 atoms, 18 k-points, further k-points of its own for the field's response, spin-polarised): 9.1 min on 32 vCPUs (Intel Xeon).", "Together these used 6.4 vCPU-hours."]}}